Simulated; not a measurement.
{"formula": "BeSiAsP", "space_group": "Cc", "property": "vacancy", "of": {"defect": "Si vacancy", "ends_as": "As on Si's site beside a vacancy of As", "charge": 0}, "method": {"name": "r²SCAN supercell, relaxed in a fixed cell", "program": "dft", "known_error": "In 25 pure metals the vacancy's energy was 0.3 eV from the measured one on average and up to 1.1 eV off, and five vacancies other than O's in compounds with a gap were 0.2 to 1.1 eV too low; no alloy or metallic compound was checked, and of magnetic compounds only two oxides, whose O vacancies were 0.3 and 0.9 eV too high."}, "notes": ["It is in a supercell of 64 atoms that repeats every 10.5 Å.", "In the compound the chemical potential of Si is at most its element's, and wherever it is lower, the vacancy costs less by as much.", "Only the neutral defect was calculated, though in a crystal with a gap a charged one may cost less.", "The remaining notes are on the crystal's structure and ground state.", "The gap in r²SCAN is typically 20 to 30% too narrow, by our tests."], "caution": "Some of these results are doubtful; see the notes after them.", "structure": {"cell": {"a": 7.39, "b": 7.39, "c": 6.372, "beta": 125.22}, "sites": [["Be", "4a", 0, 0.133, 0], ["Si", "4a", 0.0134, 0.3807, 0.4999], ["As", "4a", 0.1241, 0.1164, 0.7501], ["P", "4a", 0.1392, 0.3685, 0.2499]], "relaxed_in": "r²SCAN", "starting_structure": "a calculated one from the Open Quantum Materials Database"}, "values": {"formation_energy_with_its_atom_put_in_its_element_eV": 3.18, "element_as": "Si (space group Fd-3m)", "change_of_net_moment_muB": 0.0}, "ground_state": {"method": "r²SCAN", "program": "dft", "energy_above_hull_meV_per_atom": 4, "magnetic_order": "none"}, "notes_on_the_results": {"notes": ["With no atom moved, it would take 4.62 eV in a run without spin, and perhaps far less with spin.", "Relaxing moves the nearest atoms: 2 P by 0.03 Å outwards on average; 2 As by 0.03 to 2.08 Å inwards. One As atom moves into the empty site and leaves its own, so the defect is an antisite beside a vacancy of As. The distances that shorten by 0.4 Å or more, to under 3.6 Å, are 1 As–As from 3.76 to 2.47 Å, 2 As–P from 3.78 to 2.37 Å, 1 As–Si from 4.28 to 3.60 Å and 1 As–Be from 4.23 to 3.51 Å.", "The crystal's gap in r²SCAN is 1.35 eV, and the vacancy leaves no level deep in it, and no free electrons or holes. Its filled levels lie up to about 0.3 eV above the valence band.", "A learned potential (PET-OMat) gave DFT its first guess, and found no other low minimum by pushing the atoms around this vacancy. Ten further starting structures for DFT had a new bond or two between the vacancy's anions, or one anion moved into the empty site. One of the second kind gave the lowest form. Also relaxed: the same site from a starting structure with bonded anions, 0.02 eV higher (its largest move is As's 2.11 Å and its shortest new contact is As–P at 2.37 Å); the same site from a starting structure with an anion in the empty site, 0.32 eV higher (its largest move is P's 2.17 Å, its shortest new contact is P–P at 2.23 Å and its highest filled level lies about 0.3 eV above the valence band); the same site from its first guess, 1.16 eV higher (its largest move is As's 0.17 Å)."]}, "run_times": {"this_property": ["The learned potential PET-OMat, relaxations of a supercell with a vacancy (63 atoms, 1 defect position): 27 s on 16 vCPUs (Intel Xeon).", "r²SCAN relaxation in a fixed cell, 18 runs (9 k-points): from 27 s (63 atoms, 6 steps) to 68 s (63 atoms, 13 steps) on 16 vCPUs (AMD EPYC), summing to 13 min.", "r²SCAN single point, 38 runs (63 atoms): from 18 s (9 k-points) to 4.1 min (9 k-points, spin-polarised) on 16 vCPUs (AMD EPYC), summing to 29 min.", "r²SCAN single point, 2 runs (8 atoms): 8 s (72 k-points) and 11 s (128 k-points) on 4 vCPUs (AMD EPYC).", "Together these used 11 vCPU-hours.", "Its runs, timed or not, include those on the perfect crystal, but not any shared ones behind its element's energy."]}}